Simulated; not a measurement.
{"formula": "Ag3NbS4", "space_group": "P-43m", "property": "point defect", "of": {"defect": "interstitial Ag"}, "method": {"name": "HSE06 supercell at one k-point, with the atoms held where r²SCAN+rVV10 left them after a search in PBEsol, and corrected for its size", "program": "VASP 6.6.1, with our DFT code for the band gap and the permittivities, and pydefect 0.10.1 for the correction"}, "notes": ["Charges from +3 to −1 were calculated, in a supercell of 48 atoms whose images lie 10.4 Å apart. There, at one mean-value k-point, away from Γ, VASP relaxed nine defect structures with PBEsol, and then, with r²SCAN+rVV10, the best at each charge that the defect held. A relaxation stops, often at its first step in the second functional, once it is predicted to gain under 4 meV more in the first or 8 meV in the second, and that gain is counted. One that runs out of steps may have up to 50 meV left. The size correction (after Kumagai and Oba) uses a static permittivity of 5.2.", "Where Ag has a partly filled d or f shell, its levels are less sure, since its structures and spins come from semilocal functionals, and a hybrid too can misplace such a shell.", "Each charge's spin was chosen at a k-point that splits degenerate levels, and in PBEsol unless another came close there, so a higher one may be the true one. Only its likeliest places were calculated, so a lower one may have been missed. Only the nearest neighbours are listed, so longer bonds may be left out.", "The remaining notes are on the crystal's structure and ground state.", "r²SCAN+rVV10 puts Cu's and Ag's filled d levels too high, so such a compound's gap is typically 0.6 to 1.1 eV too narrow, and can close."], "caution": "Some of these results are doubtful; see the notes after them.", "values": {"host_band_gap_eV": 2.56, "stable_charges": [1, 0], "further_charges_may_be_stable": true, "transition_levels": [{"charges": "+1/0", "above_valence_band_eV": 1.91, "below_conduction_band_eV": 0.65}]}, "structure": {"cell": {"a": 5.988}, "sites": [["Ag", "3c", 0, 0.5, 0.5], ["Nb", "1b", 0.5, 0.5, 0.5], ["S", "4e", 0.2741, 0.2741, 0.2741]], "relaxed_in": "r²SCAN+rVV10", "starting_structure": "a calculated one, made by putting other elements into a structure from the Materials Project or the Crystallography Open Database and relaxing it with the learned potential PET-OMat"}, "ground_state": {"method": "r²SCAN+rVV10", "program": "our DFT code", "energy_above_hull_meV_per_atom": 41, "magnetic_order": "none"}, "notes_on_the_results": {"notes": ["VASP then ran HSE06 on three of the defect's structures and on the perfect cell, with the atoms held. Those are the states that were stable in r²SCAN or might become so, with any other spin that lay lowest in PBEsol but that neither of the two could hold, and the hybrid hasn't tested any other charge. The valence-band top is the perfect cell's highest level, moved by r²SCAN's step from its k-point to the true top, and the gap of 2.6 eV is HSE06's by our DFT code.", "A charge of −1 isn't counted, since its last carriers may belong to the host, and stay near the defect only in so small a cell. But it may be a real state of the defect.", "As the Fermi level rises through the gap, the defect's charge seems to go from +1 to 0, then −1. (+1/0) lies 1.91 eV above the valence-band top and 0.65 eV below the conduction-band bottom. (0/−1) isn't settled, and came out 2.52 eV above the valence-band top and 0.04 eV below the conduction-band bottom.", "Counting from the valence-band top, the study from r²SCAN+rVV10's energies, in the same gap, has (+1/0) at 1.73 eV.", "At a charge of +1, it has 3 S at 2.67 to 2.72 Å and 3 Ag at 2.94 Å. At a charge of 0, with one unpaired electron and 66% of the atoms' spin on three Nb and one Ag, it has 3 S at 2.68 to 2.72 Å and 3 Ag at 2.92 Å. At a charge of −1, it has 3 S at 2.74 to 2.79 Å, 3 Ag at 2.90 Å and 1 Nb at 3.34 Å.", "HSE06 often makes so wide a gap too narrow, by a few tenths of an eV or, in the widest, by over 2 eV, so levels may lie further from one edge or both than is given, and one just inside the true gap may be missed."], "on_the_method": {"known_error": "This sort of defect wasn't checked systematically, but donors' levels deeper than 0.1 eV were 0.3 eV from measured ones on average, and anion vacancies' 0.5 eV."}}, "run_times": {"this_property": ["Our DFT code, r²SCAN single point, 2 runs (8 atoms): 8 s (54 k-points) and 12 s (256 k-points) on 4 vCPUs (AMD EPYC).", "Our DFT code, r²SCAN single point with band energies, 2 runs (8 atoms, 54 k-points): 11 s (bands at 19 k-points) and 13 s (bands at 13 k-points) on 4 vCPUs (AMD EPYC).", "Our DFT code, HSE06 single point with band energies (8 atoms, 54 k-points, bands at 2 k-points): 43 s on 16 vCPUs (AMD EPYC).", "Our DFT code, r²SCAN single point with band energies (8 atoms, 5×5×5 k-mesh, bands at 4 k-points): 6 s on 4 vCPUs (Intel Xeon).", "Our DFT code, r²SCAN DFPT Γ-point phonons, permittivity and Born charges with their ground state (8 atoms, 5×5×5 k-mesh, further k-points of its own for the field's response): 26 s on 16 vCPUs (AMD EPYC).", "pydefect, finite-size charge corrections, 12 runs: 2 to 4 s each on 4 vCPUs (AMD EPYC), summing to 30 s.", "Its runs, timed or not, include those on the perfect crystal, and the semilocal search for the defect's structures."]}}